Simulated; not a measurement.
{"formula": "LiCa2NpSe4", "space_group": "P2/m", "property": "band gap", "method": {"name": "HSE06, without phonons or spin–orbit coupling", "program": "dft", "known_error": "We have no test on such magnets, and in our tests on four magnetic dioxides of actinides HSE06 missed the measured gap by 0.3 eV on average."}, "notes": ["HSE06 with spin–orbit coupling isn't set up here for magnets.", "Spin–orbit coupling, which is left out, splits a partly filled f shell, and may change this gap markedly.", "The remaining notes are on the crystal's structure and ground state.", "A partly filled 5f shell has several states in r²SCAN, and a calculation can end in one that is up to 0.1 eV per atom above the lowest, with another gap and another ranking of the magnetic orders.", "The ground state's moments on neptunium are the spins alone, without the orbital moments that spin–orbit coupling brings. The real moments on neptunium, and their order, may be quite different, or they may vanish.", "r²SCAN puts the filled 5f levels of neptunium too high and the empty ones too low, so the real gap may be much wider than r²SCAN's.", "The ground state's two gaps alone don't show whether spin–orbit coupling has inverted the bands.", "r²SCAN+rVV10 can choose the wrong magnetic order, or give one to a crystal that really has none."], "caution": "The crystal's structure or ground state is in some doubt; see the notes after the results.", "structure": {"cell": {"a": 7.115, "b": 4.174, "c": 7.182, "beta": 108.95}, "sites": [["Li", "1a", 0, 0, 0], ["Ca", "1f", 0, 0.5, 0.5], ["Ca", "1g", 0.5, 0, 0.5], ["Np", "1e", 0.5, 0.5, 0], ["Se", "2m", 0.2465, 0, 0.7541], ["Se", "2n", 0.2488, 0.5, 0.2471]], "relaxed_in": "r²SCAN+rVV10", "starting_structure": "a calculated one from the Alexandria database"}, "values": {"band_gap_eV": 1.19, "gap_type": "direct", "valence_top_at": "Γ", "conduction_bottom_at": "Γ", "least_direct_gap_eV": 1.19, "band_gap_with_spin_orbit_eV": null}, "ground_state": {"method": "r²SCAN+rVV10", "program": "dft", "energy_above_hull_meV_per_atom": 25, "band_gap_eV": 0.36, "band_gap_with_spin_orbit_eV": 0.06, "magnetic_order": "ferromagnetic", "kind_of_order_is_decided_in_this_method": false}, "notes_on_the_results": {"notes": ["Both edges belong to the majority spin.", "The remaining notes are on the crystal's structure and ground state.", "The magnetic order is undecided, since the lowest states are too close to rank with confidence.", "The gap depends on the order: in r²SCAN+rVV10 and on the same k-points, another state, with opposed spins and no net moment, has a gap that is 0.16 eV wider."]}, "run_times": {"this_property": ["HSE06 single point with band energies, 2 runs (8 atoms, 45 k-points, bands at 8 k-points, spin-polarised): 2.9 to 6.2 min each on 16 vCPUs (Intel Xeon).", "PBEsol+U single point, 2 runs (8 atoms, 12 k-points, spin-polarised): 13 to 71 s each on 4 vCPUs (Intel Xeon).", "PBEsol+U search for the lowest filling of the orbitals (8 atoms, 12 k-points, spin-polarised, light settings): 2.8 min on 4 vCPUs (Intel Xeon).", "Together these used 2.7 vCPU-hours."]}}